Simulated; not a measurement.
{"formula": "CH3KO4S", "space_group": "P2_1/c", "property": "band gap under pressure", "method": {"name": "r²SCAN+rVV10, from cells of slightly less and more volume with the shape and atoms relaxed, at 0 K", "program": "dft", "known_error": "In our tests of r²SCAN on nine mostly stiff crystals without moments, the gap's dE/d ln V was on average 1.0 eV from the measured one and its dE/dP 7 meV per GPa, though a soft crystal's error per GPa can be many times that."}, "notes": ["Its molecules, chains or layers are only weakly bound to one another, so the modulus, and any slope per GPa, is rough.", "The remaining notes are on the crystal's structure and ground state.", "The gap in r²SCAN+rVV10 is typically 20 to 30% too narrow, by our tests."], "values": {"gap_slope_with_pressure_meV_per_GPa": 151, "gap_slope_with_log_volume_eV": -3.3, "least_direct_gap_slope_with_log_volume_eV": -3.35, "hydrostatic_bulk_modulus_GPa": 21.8}, "structure": {"cell": {"a": 9.024, "b": 6.864, "c": 7.281, "beta": 92.8}, "sites": [["K", "4e", 0.1349, 0.0899, 0.1657], ["H", "4e", 0.4233, 0.5466, 0.3843], ["H", "4e", 0.4738, 0.1131, 0.3108], ["H", "4e", 0.5009, 0.2148, 0.6306], ["C", "4e", 0.4504, 0.6644, 0.2911], ["O", "4e", 0.0795, 0.6939, 0.0519], ["O", "4e", 0.1579, 0.0315, 0.7966], ["O", "4e", 0.2722, 0.0518, 0.5049], ["O", "4e", 0.3165, 0.7379, 0.2001], ["S", "4e", 0.1982, 0.5744, 0.1325]], "relaxed_in": "r²SCAN+rVV10", "starting_structure": "a measured one from the Crystallography Open Database"}, "ground_state": {"method": "r²SCAN+rVV10", "program": "dft", "energy_above_hull_meV_per_atom": 143, "band_gap_eV": 6.4, "magnetic_order": "none"}, "notes_on_the_results": {"notes": ["With 2% less and more volume (steps of 0.02 in ln V), and the shape and atoms relaxed, the pressure changes by +0.47 and −0.40 GPa, which is a bulk modulus of 21.8 GPa. Each 1% of volume changes a by 0.48%, b by 0.29% and c by 0.23%, and the angles too.", "The r²SCAN+rVV10 gap changes by +67 meV when squeezed and by −65 meV when stretched, so dE/d ln V is −3.30 eV and dE/dP is 151.4 meV per GPa.", "The least direct gap changes by +69 meV when squeezed and by −66 meV when stretched, so its dE/d ln V is −3.35 eV and its dE/dP is 154.0 meV per GPa."]}, "run_times": {"this_property": ["r²SCAN+rVV10 relaxation in a fixed cell, 9 runs (40 atoms, 80 k-points): from 10 s (1 step) to 81 s (9 steps) on 16 vCPUs, summing to 5.6 min.", "r²SCAN+rVV10 single point with band energies, 3 runs (40 atoms, 24 k-points, bands at 37 k-points): 7 to 13 s each on 16 vCPUs (AMD EPYC), summing to 32 s.", "Together these used 98 vCPU-minutes."]}}